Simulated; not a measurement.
{"formula": "Y2SnTe", "space_group": "P4/mmm", "property": "Bader charges", "method": {"name": "r²SCAN+rVV10, with Bader's analysis of the density", "program": "our DFT code", "known_error": "In our tests on over 100 crystals, our DFT code's and VASP's mean charges of an element differed by 0.01 e in the median, and by about 0.3 e at most, in perchlorates, where our DFT code's match a calculation with all the electrons."}, "notes": ["Sites are numbered by element in the order of the structure's list, and are given only where an element's atoms differ by 0.05 e or more.", "A Bader charge is not an oxidation state: in a salt it's usually smaller, and in an alloy it also counts how the atoms share the space.", "Our own script averages the atoms' charges, and gives any maximum of the density on a bond between two like atoms of a non-metal or metalloid to those atoms.", "Electrons between the atoms, as in an electride, count as an atom's unless the density has a maximum there.", "The values leave out spin–orbit coupling."], "structure": {"cell": {"a": 4.374, "c": 6.158}, "sites": [["Y", "1a", 0, 0, 0], ["Y", "1d", 0.5, 0.5, 0.5], ["Sn", "1b", 0, 0, 0.5], ["Te", "1c", 0.5, 0.5, 0]], "relaxed_in": "r²SCAN+rVV10", "starting_structure": "a calculated one, made by putting other elements into a structure from the Materials Project or the Crystallography Open Database and relaxing it with the learned potential PET-OMat"}, "values": {"mean_charges_e": {"Y": 1.66, "Sn": -1.84, "Te": -1.48}, "charges_of_unlike_sites_e": {"Y1": 1.69, "Y2": 1.63}, "mean_basin_volumes_Å3": {"Y": 17.3, "Sn": 42.7, "Te": 40.5}}, "ground_state": {"method": "r²SCAN+rVV10", "program": "our DFT code", "energy_above_hull_meV_per_atom": 19, "magnetic_order": "none"}, "notes_on_the_results": {"notes": ["The remaining notes are on the crystal's structure and ground state.", "The crystal lies 19 meV per atom above another structure of this formula, one from Alexandria in space group I4_1/amd."]}, "run_times": {"this_property": ["Our DFT code, r²SCAN+rVV10 single point with Bader charges (4 atoms, 1,792 k-points): 18 s on 4 vCPUs (Intel Xeon)."]}}